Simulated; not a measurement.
{"material": "amorphous SiO₂/largely crystalline HfO₂ with an oxide layer of 50% In and 50% Mo", "family": "dipole layers between amorphous silica and largely crystalline hafnia", "design": {"dopant": "Mo", "codopant": "In", "share": 50}, "added_cations_1e14_per_cm2": {"In": 3.63, "Mo": 3.63}, "method": "Learned potentials made this structure. NEP89 quenched the two films, and PET-MAD relaxed them, and then, with every mass set to 25 u, melted the middle of the stack at 5000 K, held it at 3200 K for 4.5 ps, cooled it to 1400 K in 9 ps and then to 100 K, and relaxed it. r²SCAN at 500 eV (PAW, Γ point, dipole correction) then relaxed it for up to 12 steps, towards 0.12 eV/Å. Atoms tagged 0 stayed where the potentials put them, and those tagged 2 moved as one body. The undoped stacks' and crystalline oxides' values were calculated beforehand in the DFT code, with the same PAW files. A threshold shift is the vacuum step of a blank, which is the same stack with a layer of HfO₂, less this stack's.", "check_against_measurements": "This method missed its check: for six elements, differences between mean shifts were 0.32 V off, where 0.25 was allowed and predicting no change gives 0.44. That supports a large change's direction, and not its size. The other quantities are unchecked. No measured shift was compared for In. No measured shift was compared for Mo.", "limits": "There is no silicon channel, gate metal or fixed charge, and the layer was put at the interface by hand. The potentials have no explicit long-range electrostatics. PET-MAD's energies favour large dipoles more than r²SCAN's do, so it probably exaggerates differences between layers. The slab's free faces can set its gap. The melt's height is fixed by an assumed volume for each oxide, which the added thickness mostly repeats.", "note": "This is one small glass. Its step scatters from glass to glass by 0.6 to 1.2 V, depending on the layer, so only the mean of many is a prediction. A state's shares are as the DFT code divides it among the atoms, and another division would give other shares.", "zero_of_the_shifts": "The blank only adds HfO₂ to HfO₂, which should shift nothing, yet its vacuum step lies 0.26 ± 0.05 V from that of the stack with no layer, for an unknown cause. So the zero of these shifts is unsure by about that much, and those from the blank were mostly more negative than the measured ones. This layer's mean shift is negative from the blank and positive from the stack with no layer, so the calculation doesn't show which way it moves a threshold.", "threshold_shift_of_all_cells_V": {"mean": -0.236, "standard_error": 0.079, "cells": 126, "mean_from_the_stack_with_no_layer": 0.022}, "r2SCAN": {"vacuum_step_hafnia_less_silica_eV": -2.079, "slab_gap_eV": 2.762, "highest_filled_state_shares": {"Si": 0.02, "O": 0.96, "Hf": 0.0, "Mo": 0.0, "In": 0.01}, "lowest_empty_state_shares": {"Si": 0.01, "O": 0.38, "Hf": 0.0, "Mo": 0.6, "In": 0.0}, "threshold_shift_V": -0.013, "largest_force_left_eV_per_angstrom": 0.176, "dopants": {"In": {"effective_coordination_number": 4.44, "oxygen_bond_angstrom": 2.083, "share_of_its_oxygens_on_Si": 0.39, "share_of_its_oxygens_on_Hf": 0.39}, "Mo": {"effective_coordination_number": 3.8, "oxygen_bond_angstrom": 1.768, "share_of_its_oxygens_on_Si": 0.07, "share_of_its_oxygens_on_Hf": 0.27}}, "Si_O_Si_bridges": 44, "oxygens_on_one_Si": 8, "O_O_bonds": 0}, "structure_from_the_learned_potentials": {"cell_angstrom": [10.5, 10.5, 30.0], "elements": "Si O Si Si Si O O O O Si O O Si O O O O O Si O O Si O O Si Si O Si O Si O O O O Si O O Si O Si O O O Si Si O Si Si Si O Si O O O Si O O O O O O O O Si O O O O O Si O O O Hf Hf Hf Hf Hf Hf O Hf O Hf O O O O O Hf Hf O O O O Hf O O O Hf O O O O O Hf O O O O Hf Hf Hf Hf O O O O O O O O Hf O Hf O O O Hf O O O O Hf O O O O Hf O Hf O O Hf O O O O Mo O Mo O Mo O O O In O In Mo O O O In O O O In O O O", "tags": "11110110001110111110001100100110001001000111100100111100011001000011011112122121111121212221122221111212121121221211221111211221112211222222122211111111111111111111111111", "positions_angstrom": [[9.526, 8.492, 11.686], [9.748, 10.114, 11.737], [6.836, 8.784, 11.498], [2.677, 7.906, 9.289], [8.864, 7.868, 6.346], [10.457, 3.324, 12.335], [0.95, 5.429, 11.163], [5.533, 2.681, 6.683], [7.373, 4.471, 6.043], [2.384, 2.802, 8.898], [3.554, 10.337, 13.338], [9.31, 4.021, 10.26], [5.127, 4.594, 11.671], [10.433, 10.126, 8.574], [3.288, 9.383, 9.148], [8.893, 1.277, 9.807], [9.316, 8.009, 10.136], [3.178, 1.604, 9.615], [7.992, 7.442, 9.377], [9.747, 3.645, 5.394], [7.304, 3.575, 8.487], [9.928, 2.061, 5.774], [4.114, 8.118, 14.961], [2.437, 6.523, 13.144], [4.35, 5.27, 8.803], [6.373, 3.944, 7.193], [0.168, 7.65, 12.397], [0.784, 9.171, 7.562], [3.167, 4.187, 8.684], [0.318, 2.801, 13.809], [5.399, 6.167, 12.184], [6.188, 0.344, 5.664], [8.029, 0.079, 7.51], [1.421, 7.861, 8.247], [0.273, 3.98, 10.91], [2.064, 2.247, 7.435], [4.922, 0.519, 8.017], [6.829, 2.379, 13.0], [10.311, 8.581, 6.425], [8.949, 4.845, 6.176], [3.718, 6.763, 8.882], [2.213, 7.707, 10.806], [8.066, 8.166, 12.354], [8.491, 4.536, 9.017], [4.051, 0.277, 9.376], [1.906, 10.106, 6.878], [2.13, 1.106, 6.302], [8.583, 0.664, 11.272], [5.07, 1.144, 6.517], [5.334, 5.141, 7.534], [4.831, 10.453, 12.42], [5.549, 8.903, 12.516], [4.737, 0.121, 10.822], [7.79, 5.877, 9.53], [7.746, 10.481, 5.904], [3.649, 1.097, 5.718], [9.071, 6.394, 5.67], [5.194, 4.823, 10.085], [6.36, 3.625, 12.079], [9.815, 1.931, 7.403], [0.899, 1.515, 5.303], [5.751, 1.141, 13.026], [9.45, 4.824, 7.733], [9.256, 0.728, 8.342], [8.181, 7.773, 7.83], [7.981, 8.925, 5.464], [3.742, 3.985, 12.186], [7.244, 10.285, 11.083], [8.751, 1.072, 5.187], [1.462, 6.795, 11.907], [6.64, 8.04, 10.076], [1.142, 3.102, 9.877], [3.563, 6.106, 19.093], [7.108, 9.098, 24.384], [9.222, 7.494, 19.544], [8.858, 6.514, 23.285], [5.356, 1.262, 23.283], [3.719, 4.968, 20.641], [5.356, 6.511, 23.286], [3.558, 1.191, 19.164], [7.065, 5.052, 20.632], [8.806, 2.341, 17.272], [5.397, 2.315, 19.177], [0.076, 1.136, 19.188], [1.855, 10.393, 24.754], [8.872, 3.839, 20.822], [0.111, 5.105, 22.806], [1.914, 3.694, 20.59], [0.107, 9.1, 24.385], [1.856, 6.512, 23.29], [0.103, 10.354, 22.801], [0.228, 6.232, 19.131], [1.789, 0.796, 21.14], [3.605, 10.349, 22.799], [0.107, 3.848, 24.387], [7.108, 2.375, 22.995], [1.854, 2.698, 24.81], [5.398, 6.174, 21.196], [8.837, 2.465, 19.316], [1.871, 6.254, 21.148], [8.7, 9.085, 20.708], [8.858, 7.949, 24.812], [8.216, 1.789, 12.358], [5.356, 10.39, 24.756], [7.165, 10.368, 20.687], [0.108, 7.631, 22.995], [6.737, 7.048, 14.478], [6.714, 10.249, 16.41], [8.855, 10.391, 24.76], [3.555, 10.442, 20.7], [8.858, 1.263, 23.284], [3.607, 9.098, 24.383], [10.478, 10.326, 20.684], [1.856, 7.952, 24.813], [5.373, 0.852, 21.094], [7.538, 6.394, 19.102], [7.109, 10.348, 22.799], [3.606, 7.624, 22.998], [1.736, 2.737, 17.077], [6.239, 7.479, 16.947], [2.705, 5.219, 16.504], [1.779, 2.368, 19.005], [0.106, 2.382, 22.992], [10.311, 3.55, 16.493], [7.12, 3.776, 18.91], [7.108, 7.625, 22.996], [8.854, 5.14, 24.756], [2.076, 7.34, 19.272], [8.812, 1.102, 21.115], [5.354, 3.69, 20.695], [5.357, 2.698, 24.809], [3.603, 5.097, 22.803], [0.192, 4.853, 20.631], [3.669, 3.601, 18.685], [7.104, 5.099, 22.801], [3.606, 2.375, 22.996], [5.355, 5.14, 24.759], [3.605, 3.847, 24.386], [8.858, 2.699, 24.812], [1.854, 1.264, 23.281], [0.006, 3.645, 18.819], [5.357, 7.95, 24.81], [7.107, 3.846, 24.384], [1.856, 5.141, 24.766], [0.917, 4.113, 14.661], [3.255, 8.718, 20.042], [6.972, 2.878, 14.51], [3.852, 4.003, 16.827], [2.973, 10.429, 16.299], [6.894, 8.932, 17.581], [3.748, 3.094, 15.193], [2.598, 8.755, 15.788], [4.597, 5.496, 14.572], [8.624, 8.652, 17.852], [2.128, 7.901, 17.285], [2.741, 4.616, 13.836], [0.491, 8.72, 19.699], [7.134, 1.839, 16.192], [5.185, 6.954, 13.857], [5.37, 2.28, 17.201], [9.724, 2.389, 14.915], [5.357, 4.909, 16.903], [3.008, 1.24, 14.69], [1.26, 8.822, 14.783], [8.958, 6.329, 21.187], [6.176, 9.236, 19.23], [7.307, 5.374, 17.29], [9.11, 5.096, 16.526], [7.16, 1.18, 19.162], [1.469, 1.739, 13.566]]}, "structure_after_r2SCAN": {"cell_angstrom": [10.5, 10.5, 30.0], "elements": "Si O Si Si Si O O O O Si O O Si O O O O O Si O O Si O O Si Si O Si O Si O O O O Si O O Si O Si O O O Si Si O Si Si Si O Si O O O Si O O O O O O O O Si O O O O O Si O O O Hf Hf Hf Hf Hf Hf O Hf O Hf O O O O O Hf Hf O O O O Hf O O O Hf O O O O O Hf O O O O Hf Hf Hf Hf O O O O O O O O Hf O Hf O O O Hf O O O O Hf O O O O Hf O Hf O O Hf O O O O Mo O Mo O Mo O O O In O In Mo O O O In O O O In O O O", "tags": "11110110001110111110001100100110001001000111100100111100011001000011011112122121111121212221122221111212121121221211221111211221112211222222122211111111111111111111111111", "positions_angstrom": [[9.6, 8.462, 11.682], [9.834, 10.082, 11.7], [6.911, 8.787, 11.496], [2.681, 7.913, 9.28], [8.864, 7.868, 6.346], [10.58, 3.392, 12.444], [1.014, 5.433, 11.171], [5.533, 2.681, 6.683], [7.373, 4.471, 6.043], [2.384, 2.802, 8.898], [3.618, 10.399, 13.304], [9.354, 4.019, 10.293], [5.248, 4.572, 11.693], [10.433, 10.126, 8.574], [3.284, 9.393, 9.153], [8.926, 1.293, 9.808], [9.37, 7.951, 10.144], [3.189, 1.606, 9.624], [8.034, 7.415, 9.376], [9.747, 3.645, 5.394], [7.304, 3.575, 8.487], [9.928, 2.061, 5.774], [4.331, 8.23, 14.991], [2.548, 6.53, 13.12], [4.35, 5.27, 8.803], [6.373, 3.944, 7.193], [0.232, 7.636, 12.431], [0.784, 9.171, 7.562], [3.167, 4.187, 8.684], [0.445, 2.896, 13.933], [5.538, 6.11, 12.293], [6.188, 0.344, 5.664], [8.029, 0.079, 7.51], [1.421, 7.861, 8.247], [0.318, 3.986, 10.959], [2.064, 2.247, 7.435], [4.922, 0.519, 8.017], [6.946, 2.363, 12.978], [10.311, 8.581, 6.425], [8.949, 4.845, 6.176], [3.718, 6.763, 8.882], [2.233, 7.724, 10.804], [8.136, 8.172, 12.362], [8.516, 4.509, 9.031], [4.059, 0.28, 9.371], [1.906, 10.106, 6.878], [2.13, 1.106, 6.302], [8.671, 0.641, 11.262], [5.07, 1.144, 6.517], [5.334, 5.141, 7.534], [4.903, 10.47, 12.387], [5.623, 8.913, 12.519], [4.803, 0.11, 10.79], [7.816, 5.853, 9.547], [7.746, 10.481, 5.904], [3.649, 1.097, 5.718], [9.071, 6.394, 5.67], [5.172, 4.857, 10.12], [6.504, 3.594, 12.012], [9.815, 1.931, 7.403], [0.899, 1.515, 5.303], [5.833, 1.154, 12.983], [9.45, 4.824, 7.733], [9.256, 0.728, 8.342], [8.181, 7.773, 7.83], [7.981, 8.925, 5.464], [3.917, 3.93, 12.315], [7.321, 10.28, 11.082], [8.751, 1.072, 5.187], [1.53, 6.795, 11.917], [6.696, 8.026, 10.095], [1.168, 3.091, 9.921], [4.163, 6.134, 19.372], [7.738, 9.122, 24.685], [9.861, 7.582, 19.844], [9.488, 6.538, 23.586], [5.986, 1.286, 23.584], [4.328, 5.052, 20.958], [5.986, 6.535, 23.587], [4.174, 1.308, 19.414], [7.676, 5.126, 20.892], [9.396, 2.398, 17.522], [6.016, 2.444, 19.198], [0.702, 1.236, 19.473], [2.485, 10.417, 25.055], [9.474, 3.915, 21.075], [0.741, 5.129, 23.107], [2.568, 3.783, 20.746], [0.738, 9.124, 24.686], [2.486, 6.536, 23.591], [0.734, 10.378, 23.102], [0.88, 6.329, 19.427], [2.408, 0.857, 21.46], [4.235, 10.373, 23.1], [0.737, 3.872, 24.688], [7.738, 2.399, 23.296], [2.485, 2.722, 25.111], [6.027, 6.229, 21.502], [9.446, 2.546, 19.566], [2.503, 6.322, 21.452], [9.321, 9.181, 20.969], [9.488, 7.973, 25.113], [8.345, 1.744, 12.383], [5.986, 10.414, 25.056], [7.775, 10.466, 20.956], [0.738, 7.655, 23.296], [6.898, 7.099, 14.514], [7.554, 10.386, 16.606], [9.485, 10.415, 25.06], [4.174, 10.562, 20.977], [9.488, 1.287, 23.585], [4.237, 9.122, 24.684], [11.104, 10.424, 20.98], [2.487, 7.976, 25.114], [5.992, 0.858, 21.437], [8.14, 6.511, 19.418], [7.739, 10.372, 23.1], [4.236, 7.648, 23.298], [2.113, 2.776, 17.21], [7.0, 7.601, 17.08], [3.096, 5.309, 16.726], [2.368, 2.48, 19.119], [0.736, 2.406, 23.293], [10.768, 3.673, 16.723], [7.731, 3.922, 19.122], [7.738, 7.649, 23.297], [9.484, 5.164, 25.057], [2.739, 7.447, 19.584], [9.427, 1.178, 21.401], [5.908, 3.77, 20.806], [5.987, 2.722, 25.11], [4.233, 5.121, 23.104], [0.818, 4.928, 20.888], [4.23, 3.632, 18.607], [7.734, 5.123, 23.102], [4.236, 2.399, 23.296], [5.985, 5.164, 25.06], [4.236, 3.871, 24.687], [9.488, 2.723, 25.113], [2.484, 1.288, 23.582], [0.592, 3.762, 19.063], [5.987, 7.974, 25.111], [7.737, 3.87, 24.685], [2.487, 5.165, 25.067], [1.162, 4.157, 14.782], [3.943, 8.806, 20.357], [7.106, 2.832, 14.485], [4.361, 4.169, 16.839], [3.218, 10.57, 16.295], [7.661, 9.054, 17.756], [4.068, 3.157, 15.287], [2.92, 8.833, 16.01], [4.702, 5.61, 14.728], [9.367, 8.729, 18.114], [2.793, 8.072, 17.616], [2.943, 4.691, 13.917], [1.143, 8.795, 20.054], [7.875, 1.998, 16.126], [5.351, 7.007, 13.908], [6.162, 2.414, 17.275], [9.844, 2.603, 15.095], [5.878, 5.068, 16.926], [3.255, 1.36, 14.658], [1.456, 8.651, 15.221], [9.606, 6.394, 21.474], [6.905, 9.373, 19.379], [7.781, 5.54, 17.582], [9.614, 5.232, 16.86], [7.742, 1.332, 19.481], [1.514, 1.734, 13.777]]}, "run_times": ["melt and quench of 2 cells with the learned potential PET-MAD, 64 runs (170 atoms): 1,964 to 9,350 s each on 4 vCPUs (AMD EPYC, Intel Xeon).", "r²SCAN relaxation, 128 runs (170 atoms): 116 to 1,309 s each on 16 vCPUs (AMD EPYC, Intel Xeon).", "HSE06 single point, 4 runs (170 atoms): 805 to 995 s each on 16 vCPUs (Intel Xeon)."]}